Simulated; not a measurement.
{"formula": "C4H10CuIN2", "space_group": "C2/m", "property": "one free layer's structure and bands, and the energy to peel it off the crystal", "method": {"name": "r²SCAN+rVV10, with HSE06 for the gap that is marked so", "program": "dft", "known_error": "In our tests its exfoliation energies lay within the wide scatter of measurements for three crystals and 35% under the one measurement for a fourth, the gaps of 11 monolayers were on average a fifth narrower than tunnelling spectra give on a substrate (which itself narrows them), and the ionisation energies of three dichalcogenides were within 0.15 eV of the usual values on a substrate, so that with the narrow gaps their affinities came out 0.4 to 0.6 eV too large, while wide-gap BN's ionisation energy was 1.5 eV too small. Those tests were all without HSE06."}, "notes": ["The layer's other figures leave out spin–orbit coupling.", "The shortest contact between the crystal's layers is H–H.", "The layer was relaxed with about 14 Å of vacuum between its images, keeping its symmetry, and wasn't tested for distortions or unstable vibrations. Its cell is converged to about 0.3% by its stress, with any steps made between relaxations in fixed cells.", "The space group and the ground state are the bulk crystal's, as are the sizes of the errors in the later notes, though their warnings about the method hold for the layer too.", "The remaining notes are on the crystal's structure and ground state.", "r²SCAN binds monovalent Cu in halides too weakly against divalent Cu and the metal, by 0.3 to 0.5 eV for each Cu atom in our tests against measurement. So it makes the real CuCl, CuBr and CuI unstable, and halides with less Cu too stable.", "r²SCAN+rVV10 puts Cu's and Ag's filled d levels too high, so such a compound's gap is typically 0.6 to 1.1 eV too narrow, and can close."], "caution": "Some of these results are doubtful; see the notes after them.", "structure": {"free_layer": {"layer_group_in_its_standard_setting": "c2/m11", "cell": {"a": 8.581, "b": 8.581, "gamma": 89.89}, "columns": ["element", "x", "y", "height_Å"], "atoms": [["N", 0.6524, 0.9311, -0.357], ["N", 0.9311, 0.6524, -0.357], ["N", 0.0689, 0.3476, 0.357], ["N", 0.3476, 0.0689, 0.357], ["H", 0.0806, 0.4026, -1.663], ["H", 0.4026, 0.0806, -1.663], ["H", 0.1403, 0.6865, -1.379], ["H", 0.6865, 0.1403, -1.379], ["H", 0.6239, 0.876, -1.225], ["H", 0.876, 0.6239, -1.225], ["H", 0.2573, 0.4263, -0.798], ["H", 0.4263, 0.2573, -0.798], ["H", 0.3395, 0.8436, -0.368], ["H", 0.8436, 0.3395, -0.368], ["H", 0.1564, 0.6605, 0.368], ["H", 0.6605, 0.1564, 0.368], ["H", 0.5737, 0.7427, 0.798], ["H", 0.7427, 0.5737, 0.798], ["H", 0.124, 0.3761, 1.225], ["H", 0.3761, 0.124, 1.225], ["H", 0.3135, 0.8597, 1.379], ["H", 0.8597, 0.3135, 1.379], ["H", 0.5974, 0.9194, 1.663], ["H", 0.9194, 0.5974, 1.663], ["Cu", 0.8977, 0.8977, -0.114], ["Cu", 0.1023, 0.1023, 0.114], ["C", 0.1317, 0.4454, -0.73], ["C", 0.4454, 0.1317, -0.73], ["C", 0.0981, 0.618, -0.534], ["C", 0.618, 0.0981, -0.534], ["C", 0.382, 0.9019, 0.534], ["C", 0.9019, 0.382, 0.534], ["C", 0.5546, 0.8683, 0.73], ["C", 0.8683, 0.5546, 0.73], ["I", 0.0218, 0.0218, -2.263], ["I", 0.9782, 0.9782, 2.263]], "relaxed_in": "r²SCAN+rVV10"}, "bulk_crystal": {"cell": {"a": 9.964, "b": 12.079, "c": 6.693, "beta": 120.22}, "sites": [["N", "8j", 0.1731, 0.1405, 0.4323], ["H", "8j", 0.028, 0.2346, 0.7681], ["H", "8j", 0.1003, 0.419, 0.3502], ["H", "8j", 0.1208, 0.25, 0.1645], ["H", "8j", 0.1302, 0.3448, 0.5964], ["H", "8j", 0.1481, 0.1277, 0.5612], ["Cu", "4i", 0.0873, 0, 0.2197], ["C", "8j", 0.0977, 0.2432, 0.3075], ["C", "8j", 0.157, 0.3465, 0.4568], ["I", "4i", 0.2163, 0, 0.9607]], "relaxed_in": "r²SCAN+rVV10", "starting_structure": "a measured one from the Crystallography Open Database"}}, "values": {"exfoliation_energy_meV_per_Å2": 21.9, "exfoliation_energy_meV_per_atom": 44, "layer_band_gap_eV": 2.22, "layer_gap_is_direct": true, "layer_valence_top_at": "Γ", "layer_conduction_bottom_at": "Γ", "layer_band_gap_hse06_eV": 3.35, "layer_band_gap_with_spin_orbit_eV": 2.21, "layer_ionisation_energy_eV": 3.83, "layer_electron_affinity_eV": 1.61, "layer_magnetic_order": "none", "layer_thickness_between_outermost_nuclei_Å": 4.53, "layer_strain_when_freed_percent": {"least": 0.4, "greatest": 1.2}, "layer_spacing_in_the_crystal_Å": 4.8, "shortest_contact_between_layers_Å": 2.24}, "ground_state": {"method": "r²SCAN+rVV10", "program": "dft", "energy_above_hull_meV_per_atom": 132, "magnetic_order": "none"}, "notes_on_the_results": {"notes": ["Where the edges lie is less sure than the gap, since other valleys may come close.", "In HSE06, by the DFT code, at the same positions and without spin–orbit coupling, the layer's gap is 3.35 eV, direct or nearly so. The crystal's gap in HSE06 is 3.87 eV.", "In the DFT code's r²SCAN+rVV10, the layer's gap is 2.21 eV with spin–orbit coupling and 2.22 eV without."]}, "run_times": {"this_property": ["r²SCAN+rVV10 single point, 6 runs (36 atoms): from 7 s (54 k-points) to 16 s (9 k-points, cell with vacuum) on 16 vCPUs, summing to 61 s.", "r²SCAN+rVV10 relaxation in a fixed cell, 4 runs (36 atoms, 9 k-points, cell with vacuum): from 14 s (5 steps) to 23 s (8 steps) on 16 vCPUs (AMD EPYC), summing to 76 s.", "r²SCAN+rVV10 single point with band energies, 4 runs (36 atoms, 9 k-points, cell with vacuum): from 12 s (bands at 10 k-points) to 28 s (bands at 46 k-points) on 16 vCPUs (AMD EPYC), summing to 81 s.", "HSE06 single point with band energies (36 atoms, 4 k-points, bands at 1 k-point, cell with vacuum): 22 s on 32 vCPUs (AMD EPYC).", "HSE06 single point (36 atoms, 36 k-points): 25 s on 16 vCPUs (AMD EPYC).", "r²SCAN+rVV10+SOC single point with band energies (36 atoms, 9 k-points, bands at 9 k-points, cell with vacuum): 31 s on 16 vCPUs (AMD EPYC).", "Together these used 85 vCPU-minutes."]}}